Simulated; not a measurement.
{"fragment": "CH3C(CH)(CH3)NH2", "formula": "C4H9N", "face": "Rh(111)", "about": "Part of a network of reactions for the thermal atomic layer deposition of Rh on itself. The slab was cut from the crystal at rev-vdW-DF2's lattice (a = 3.811 Å), and is 6.6 Å thick, with its lowest 50% of atoms held. In rev-vdW-DF2's tests of this slab with Cl, CO and an adatom, a finer k-mesh than the energies' moved an energy of adsorption by up to 0.01 eV (0.6%), a wider cell (where the site was the same) by 0.04 eV (2.1%), and more held layers by 0.06 eV (3.0%), where the percentages are of those energies' mean size. The clean slab has no moment in rev-vdW-DF2, but r²SCAN+rVV10 has a magnetic state that is 3 meV an atom lower, which isn't used.", "method": "Plane-wave PAW DFT. rev-vdW-DF2 made the structures and vibrations, from starts that learned potentials proposed, and r²SCAN+rVV10, optB88-vdW and RPBE are single points on those structures. optB88-vdW is close kin to rev-vdW-DF2, so their agreement shows little, and RPBE has no dispersion, so it binds large fragments too weakly. A star marks what is adsorbed. Each fragment is alone in its cell on a clean face, where a film that grows is crowded and rough. Energies are electronic, with no zero-point energy unless they say so. The slab is Rh64, with its lowest 32 atoms held, in a cell of 1.01 nm² by 25 Å, with a dipole correction. Its k-mesh is 2×2 shifted for structures and 3×3 shifted for energies, which are extrapolated from a Gaussian smearing of 0.2 eV. Each energy had a search for lower electronic states. rev-vdW-DF2's also tested for a magnet, and the other methods have spin only where it found one. Free molecules and solids were relaxed in rev-vdW-DF2 too, in cells and meshes of their own, and each method has one cutoff for them and the slab. Atoms count as bonded within 1.22 times the sum of their covalent radii plus 0.1 Å, and hollows of different stacking aren't told apart. Wavenumbers are with the slab held still, so by the reduced mass the stretch of a bond to one of its atoms is too low, by up to about half where that atom is much the lighter.", "search": "The learned potential PET-MAD relaxed 112 starts, which were made by docking it at random sites. It then tried 96 changes to the lowest. Another learned potential relaxed 144 more starts. DFT relaxed 2 of the proposed structures.", "known_errors": ["Against 9 binding energies of H, O and small molecules on Ru, Rh and Ir, derived from measurements, the mean absolute error was 0.33 eV (29% of the mean size) in rev-vdW-DF2, 0.49 (43%) in r²SCAN+rVV10, 0.33 (29%) in optB88-vdW and 0.29 (25%) in RPBE. In rev-vdW-DF2, all of them were too strong. RPBE's error is mostly that of NH₃ and two alkanes, which it binds too weakly or not at all. In rev-vdW-DF2, 7 differences between them of over 0.2 eV (0.61 on average) were 25% off, and 100% had the right sign. So rev-vdW-DF2 missed our pass mark (0.2 eV and 25%, with differences under 50% off and 85% right in sign). Trends between faces are barely tested. No measured case had a halogen, a precursor or a large ligand, or was on Mo or a compound.", "A random 75 early fragments were searched again, about three times as hard and from another seed. In rev-vdW-DF2 that found a state over 0.1 eV lower (3% of a mean formation energy) in 6 of them, by at most 0.8 eV. The larger ones among them had had about 50 to 65 starts on PET-MAD, where later ones have 112."], "first_starts_that_became_something_else_on_PET-MAD": {"CH3C(C)(CH3)NH2* + H*": 8, "cyclo[C(CH3)(NH2)CH2CH2]*": 1, "CH3CHC(CH3)NH2*": 1}, "formation_energy_eV": {"reaction": "4 CH4(g) + NH3(g) → CH3C(CH)(CH3)NH2* + 5 H2(g)", "rev-vdW-DF2": 1.92, "r²SCAN+rVV10": 2.08, "optB88-vdW": 1.93, "RPBE": 3.91, "range": "1.99 eV, 81% of their mean size (0.16 eV without RPBE)", "signs": "agree"}, "in_rev-vdW-DF2": {"bonded": "C to 2 Rh; N to 1 Rh", "bonds_to_the_slab_Å": {"C1–Rh(s)": [2.04, 2.04], "N12–Rh(s)": [2.12]}, "own_bonds_Å": {"C1–C3": 1.53, "C3–C4": 1.53, "C3–C8": 1.53, "C3–N12": 1.51}, "bader_charge_e": -0.06, "bader_charges_e": {"C1": -0.25, "C3": 0.31, "C4": 0.01, "C8": 0.01, "N12": -0.94}, "work_function_eV": {"clean": 5.43, "with_it": 4.22}, "d_band_centre_of_the_bonded_atoms_when_clean_eV": -1.77, "largest_move_of_a_slab_atom_Å": 0.1, "wavenumbers_cm-1": "49 82 90 210 231 249 260 311 372 408 478 550 567 583 736 750 883 905 911 983 1018 1034 1106 1184 1207 1246 1340 1362 1421 1431 1439 1450 1560 2749 2920 2928 2991 2997 3015 3019 3328 3400", "poses_and_their_eV_above_it_on_the_structures_mesh": [["C to 2 Rh; N to 1 Rh", 0.0], ["C to 3 Rh; H to 1 Rh; N to 1 Rh", 0.46]], "structure_Å": "C1 0.00 0.00 1.62; H2 -0.88 0.51 2.08; C3 0.89 -0.49 2.76; C4 1.44 0.71 3.54; H5 0.61 1.34 3.90; H6 2.02 0.37 4.41; H7 2.08 1.33 2.89; C8 0.10 -1.43 3.68; H9 -0.26 -2.30 3.11; H10 0.72 -1.76 4.52; H11 -0.78 -0.90 4.08; N12 2.07 -1.26 2.20; H13 2.95 -0.89 2.56; H14 2.02 -2.25 2.47; Rh(s) -0.49 -1.27 0.10; Rh(s) 0.85 1.05 0.08; Rh(s) 2.25 -1.30 0.09"}, "run_times": ["a search for a fragment's poses with the learned potential PET-MAD (78 atoms): 739 s on 16 vCPUs (AMD EPYC).", "relaxations with a learned potential, and not DFT (78 atoms): 21 s on one shared H100.", "rev-vdW-DF2 relaxation of a slab, 3 runs (64 to 78 atoms): 27 to 150 s each on 16 vCPUs (AMD EPYC).", "rev-vdW-DF2 single point on a slab, with a search for lower electronic states, 3 runs (64 to 78 atoms): 18 to 399 s each on 16 vCPUs (AMD EPYC).", "r²SCAN+rVV10 single point on a slab, with a search for lower electronic states, 2 runs (64 to 78 atoms): 101 to 235 s each on 16 vCPUs (AMD EPYC).", "optB88-vdW single point on a slab, with a search for lower electronic states, 2 runs (64 to 78 atoms): 40 to 105 s each on 16 vCPUs (AMD EPYC).", "RPBE single point on a slab, with a search for lower electronic states, 2 runs (64 to 78 atoms): 29 to 58 s each on 16 vCPUs (AMD EPYC).", "rev-vdW-DF2 force constants of an adsorbate by finite differences in the DFT code, 3 runs (78 atoms): 440 to 593 s each on 16 vCPUs (AMD EPYC)."]}